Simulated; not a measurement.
{"formula": "MnIr", "space_group": "P4/mmm", "property": "surface energy and work function", "of": {"face": "(1 0 0)", "termination": "half a plane of Mn, with Ir at 1.37 Å beneath it as cut"}, "method": {"name": "r²SCAN on a slab", "program": "dft", "known_error": "In our r²SCAN tests on four faces of Fe and Ni, work functions were 0.25 to 1.0 eV too low, and Fe's mean surface energy matched measurement; other magnets' are untested."}, "notes": ["The slab was started in the crystal's magnetic order, and no other was tried at the face.", "The surface stress is rough: in our test on one face of a metal, it went from 0.8 to 1.9 N/m with the mesh and the thickness.", "The moments are sizes, for each element's outermost atoms, however deep those lie. Each is within a sphere whose radius is about 0.4 of its atom's shortest bond, so a change in that bond at the face changes the value by that alone.", "The cut leaves half of one plane on each side, and a face that ends in a whole plane can have very different values.", "The cut breaks 40.4 Mn–Ir (2.65 Å), 10.1 Ir–Ir (2.74 Å) and 10.1 Mn–Mn (2.74 Å) bonds per nm², for the two new faces together.", "The slab is bare and stoichiometric. A learned potential (PET-OMat) chose its cut and starting positions, from which r²SCAN relaxed it. A reconstruction may have been missed, and no other thickness was tried.", "The values leave out spin–orbit coupling.", "The remaining notes are on the crystal's structure and ground state.", "r²SCAN can give a metal moments that are too large, or that the real one lacks, and can choose the wrong order.", "r²SCAN's large moments on Mn made several metals' volumes over 5% too large in our tests."], "values": {"surface_energy_J_per_m2": 2.9, "work_function_eV": 4.37, "tensile_surface_stress_averaged_over_directions_N_per_m": 1.6, "outer_atoms_move_out_from_slab_middle_A": {"Mn": -0.14}, "moment_within_spheres_of_topmost_atoms_μB": {"Mn": 3.97}, "their_moment_within_spheres_in_the_crystal_μB": {"Mn": 3.42}}, "structure": {"cell": {"a": 2.739, "c": 3.613}, "sites": [["Mn", "1a", 0, 0, 0], ["Ir", "1d", 0.5, 0.5, 0.5]], "relaxed_in": "r²SCAN", "starting_structure": "a measured one from the Crystallography Open Database", "slab": {"atoms": 32, "thickness_A": 11.0, "surface_cell": {"a": 5.48, "b": 7.23, "gamma": 90.0}}}, "ground_state": {"method": "r²SCAN", "program": "dft", "energy_above_hull_meV_per_atom": 0, "magnetic_order": "antiferromagnetic"}, "notes_on_the_results": {"notes": ["Another cut of this face gives 2.67 J/m², as the mean of its two sides."]}, "run_times": {"this_property": ["The learned potential PET-OMat, first guess at the structure, which DFT may not use (4 atoms): 22 s on 4 vCPUs (Intel Xeon).", "The learned potential PET-OMat, screening and relaxations of candidate slabs, 3 runs (at most 96 atoms): from 29 s (1 face) to 87 s (12 faces) on 16 vCPUs, summing to 2.4 min.", "r²SCAN relaxation in a fixed cell, 5 runs (spin-polarised, cell with vacuum): from 92 s (20 atoms, 49 k-points, 5 steps) to 3.6 min (32 atoms, 35 k-points, 5 steps) on 16 vCPUs, summing to 13 min.", "r²SCAN single point, 7 runs (spin-polarised): from 13 s (8 atoms, 1,800 k-points) to 2.1 min (32 atoms, 80 k-points, cell with vacuum) on 16 vCPUs (AMD EPYC), summing to 8.0 min.", "r²SCAN single point, 3 runs (4 atoms, spin-polarised): from 29 s (3,528 k-points) to 80 s (3,630 k-points) on 4 vCPUs (AMD EPYC), summing to 3.1 min.", "Together these used 6.4 vCPU-hours.", "These runs were for 5 cuts of its faces together."]}}